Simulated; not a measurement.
{"formula": "CoNi5", "space_group": "P4/mmm", "property": "orbital make-up of the electronic states", "method": {"name": "r²SCAN, with Löwdin's projections of the states", "program": "our DFT code", "known_error": "In our tests on 61 crystals, our DFT code and VASP agreed within 0.05 eV on a centre and 1 point on a share nine times in ten, but another choice of orbitals often changes a share by 10 to 60% of itself, and typically moves a centre by 0.1 eV, or by 0.3 for an early metal's d and 0.7 for a metal's p."}, "notes": ["Our DFT code projects the states on free atoms' orbitals, made orthogonal by Löwdin's method, and our own script averages over energy, so counts and shares are approximate.", "A shell's centre is the mean energy of the middle 80% of its filled states, over all its element's atoms, and its marks are the means around their 10% and 90% points. Its count includes its share of the bonds, so a formally empty shell has one too.", "Energies are from the Fermi level, and states are counted down to −12 eV. A shell may have gaps between its marks, so its centre is a mean and needn't be a level. Weight in a distant band can pull a mark far out, and the centre too.", "Densities of states are of both spins, and are converged to about 5%, except beside narrow peaks and in dips. Those at the Fermi level are averaged over about 0.1 eV, so beside a steep edge they take in its tail.", "The rest of the states lies in shells that aren't named, such as most elements' outer s, or in no orbital, as between the atoms. Most metals' empty p shells aren't projected on, so their neighbours' counts and shares take in part of that weight.", "The remaining notes are on the crystal's structure and ground state.", "r²SCAN puts the magnetic metals Cr, Fe and Co too low in energy beside many of their compounds, so one that has been made can seem unstable, most of all where that element is among its competing phases.", "r²SCAN can give a metal moments that are too large, or that the real one lacks, and can choose the wrong order."], "structure": {"cell": {"a": 2.45, "c": 10.532}, "sites": [["Co", "1a", 0, 0, 0], ["Ni", "1d", 0.5, 0.5, 0.5], ["Ni", "2g", 0, 0, 0.3349], ["Ni", "2h", 0.5, 0.5, 0.1672]], "relaxed_in": "r²SCAN", "starting_structure": "a calculated one from the Alexandria database"}, "values": {"filled_shells": {"Co 3d": {"electrons_per_atom": 7.7, "centre_eV": -2.99, "lower_mark_eV": -5.1, "upper_mark_eV": -0.9}, "Ni 3d": {"electrons_per_atom": 8.8, "centre_eV": -2.42, "lower_mark_eV": -4.4, "upper_mark_eV": -0.8}}, "states_at_the_fermi_level_per_eV_per_atom": 1.05, "mean_states_per_eV_per_atom_in_ranges_from_the_fermi_level": {"−1.5 to 0 eV": 1.61, "−0.3 to 0 eV": 0.96, "0 to 0.3 eV": 1.23, "0 to 1.5 eV": 0.78}, "shares_at_the_fermi_level_percent": {"Ni 3d": 77, "Co 3d": 14, "the rest": 9}, "states_at_the_fermi_level_per_eV_per_atom_of_its_element": {"Co 3d": 0.9, "Ni 3d": 0.97}}, "ground_state": {"method": "r²SCAN", "program": "our DFT code", "energy_above_hull_meV_per_atom": 7, "magnetic_order": "ferromagnetic"}, "notes_on_the_results": {"notes": ["Within 1.5 eV of the Fermi level the density of states, per eV and atom and averaged over about 0.1 eV, is highest (3.03) at −1.20 eV. Within 1.5 eV of the Fermi level it is lowest (0.31) at the upper end of that range."]}, "run_times": {"this_property": ["Our DFT code, r²SCAN single point with density of states (6 atoms, 784 k-points, 5,103-point k-mesh for the density of states, spin-polarised): 22 s on 16 vCPUs (AMD EPYC)."]}}